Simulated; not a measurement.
{"formula": "CeZrTaN3", "space_group": "P2_1/m", "property": "electric field gradients and quadrupole couplings", "method": {"name": "r²SCAN", "program": "dft", "known_error": "In our tests on 74 crystals, 83 quadrupole couplings of various elements lay typically 10% from the measured ones, and within 25% four times in five, though small ones can be far off."}, "notes": ["The gradients are for atoms at rest. Vzz is the tensor's principal value of largest size. A coupling is the size of eQVzz/h, for the isotope's tabulated quadrupole moment Q (Stone, IAEA, INDC(NDS)-0833, 2021). A site's number counts its element's sites in the structure's order.", "Spin–orbit coupling is left out, which can move the gradients at and beside Ce and Ta. In our tests it moved some heavy elements' by next to nothing, and Bi's in Bi₂Se₃ by over half.", "The remaining notes are on the crystal's structure and ground state.", "r²SCAN leaves the 4f electron of trivalent Ce at the Fermi level, which can make an insulator a metal. A partly filled 4f shell has several states in r²SCAN, and a calculation can end in one that is up to 0.1 eV per atom above the lowest."], "caution": "Some of these results are doubtful; see the notes after them.", "structure": {"cell": {"a": 5.666, "b": 3.272, "c": 8.487, "beta": 103.17}, "sites": [["Ce", "2e", 0.1439, 0.25, 0.1902], ["Zr", "2e", 0.7326, 0.25, 0.4506], ["Ta", "2e", 0.3776, 0.25, 0.8629], ["N", "2e", 0.0617, 0.25, 0.6614], ["N", "2e", 0.5411, 0.25, 0.6576], ["N", "2e", 0.7497, 0.25, 0.0108]], "relaxed_in": "r²SCAN", "starting_structure": "a calculated one from the Alexandria database"}, "values": {"sites": {"Ce": {"Vzz_1e21_V_per_m2": null}, "Zr": {"Vzz_1e21_V_per_m2": 4.24, "asymmetry": 0.24, "isotope": "91Zr", "quadrupole_coupling_size_MHz": 18.1, "highest_NQR_line_MHz": 5.35}, "Ta": {"Vzz_1e21_V_per_m2": 8.01, "asymmetry": 0.46, "isotope": "181Ta", "quadrupole_coupling_size_MHz": 614, "highest_NQR_line_MHz": 129}, "N1": {"Vzz_1e21_V_per_m2": -0.85, "asymmetry": 0.38, "Vzz_axis": "at 57° to its shortest bond (to Ta)", "isotope": "14N", "quadrupole_coupling_size_MHz": 0.418, "highest_NQR_line_MHz": 0.353}, "N2": {"Vzz_1e21_V_per_m2": -0.8, "asymmetry": 0.29, "Vzz_axis": "at 68° to its shortest bond (to Ta)", "isotope": "14N", "quadrupole_coupling_size_MHz": 0.396, "highest_NQR_line_MHz": 0.326}, "N3": {"Vzz_1e21_V_per_m2": 0.64, "asymmetry": 0.34, "Vzz_axis": "along b", "isotope": "14N", "quadrupole_coupling_size_MHz": 0.315, "highest_NQR_line_MHz": 0.263}}}, "ground_state": {"method": "r²SCAN", "program": "dft", "energy_above_hull_meV_per_atom": 2, "magnetic_order": "none"}, "notes_on_the_results": {"notes": ["In 10²¹ V/m², Vzz comes out as −7.15 (asymmetry 0.52) at Ce. That isn't given as a value, since the f shell may be partly filled, and this calculation can't be relied on for which of its orbitals are filled.", "By Löwdin's projections, N1's p orbital along the axis of Vzz holds 1.39 electrons, and the two across it 1.39 each on average; N2's p orbital along the axis of Vzz holds 1.39 electrons, and the two across it 1.39 each on average; N3's p orbital along the axis of Vzz holds 1.36 electrons, and the two across it 1.37 each on average. These counts move charge from anions to cations, so they compare only between sites with like neighbours, and to about 0.03 electron. In our tests an imbalance of under 0.2 electron followed the gradient poorly.", "At Zr and Ta, a coarser mesh of k-points may change the gradient by up to a quarter, or by 0.04 × 10²¹ V/m² where it is small."]}, "run_times": {"this_property": ["r²SCAN single point with electric field gradients, 2 runs (12 atoms): 41 s (594 k-points) and 62 s (1,188 k-points) on 16 vCPUs (Intel Xeon).", "r²SCAN single point (12 atoms, 594 k-points): 40 s on 16 vCPUs (Intel Xeon).", "Together these used 38 vCPU-minutes."]}}